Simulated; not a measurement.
{"formula": "Cs2NpTe3", "space_group": "Cmcm", "property": "orbital make-up of the electronic states", "method": {"name": "r²SCAN+rVV10, with Löwdin's projections of the states", "program": "our DFT code", "known_error": "In our tests on 61 crystals, our DFT code and VASP agreed within 0.05 eV on a centre and 1 point on a share nine times in ten, but another choice of orbitals often changes a share by 10 to 60% of itself, and typically moves a centre by 0.1 eV, or by 0.3 for an early metal's d and 0.7 for a metal's p."}, "notes": ["Our DFT code projects the states on free atoms' orbitals, made orthogonal by Löwdin's method, and our own script averages over energy, so counts and shares are approximate.", "A shell's centre is the mean energy of the middle 80% of its filled states, over all its element's atoms, and its marks are the means around their 10% and 90% points. Its count includes its share of the bonds, so a formally empty shell has one too.", "Energies are from the valence-band top, and states are counted down to −12 eV, or −17 for Cs 5p, Np 6d, Te 5s and Te 5p. A shell may have gaps between its marks, so its centre is a mean and needn't be a level. Weight in a distant band can pull a mark far out, and the centre too.", "In reality the 5f states of Np are much changed by spin–orbit coupling and by correlation, which are left out, so their figures are only a rough guide.", "The shares of the highest filled and the lowest empty state are means over any states that are degenerate with them. Those within 0.3 eV can differ, since a flatter band nearby can outweigh that state.", "The rest of the states lies in shells that aren't named, such as most elements' outer s, or in no orbital, as between the atoms. Most metals' empty p shells aren't projected on, so their neighbours' counts and shares take in part of that weight.", "The empty d shell of Cs isn't projected on, so the other atoms' shares take in part of that weight.", "The d shell of Np is wide enough to take in part of the neighbours' states, so its weight in the filled states can be too high.", "These states are calculated without spin–orbit coupling, which would split Cs 5p and Te 5p, and could mix or swap the make-up of the band edges.", "The remaining notes are on the crystal's structure and ground state.", "A partly filled 5f shell has several states in r²SCAN, and a calculation can end in one that is up to 0.1 eV per atom above the lowest, with another gap and another ranking of the magnetic orders.", "The ground state's moments on neptunium are the spins alone, without the orbital moments that spin–orbit coupling brings. The real moments on neptunium, and their order, may be quite different, or they may vanish.", "The ground state's band edges weren't searched for again with spin–orbit coupling, so its gap with that may be too wide. The ground state's two gaps alone don't show whether spin–orbit coupling has inverted the bands.", "r²SCAN+rVV10 can choose the wrong magnetic order, or give one to a crystal that really has none."], "caution": "The crystal's structure or ground state is in some doubt; see the notes after the results.", "structure": {"cell": {"a": 14.541, "b": 10.955, "c": 7.052}, "sites": [["Cs", "8g", 0.1431, 0.1642, 0.25], ["Np", "4c", 0, 0.6009, 0.25], ["Te", "4c", 0, 0.8663, 0.25], ["Te", "8e", 0.3444, 0, 0]], "relaxed_in": "r²SCAN+rVV10", "starting_structure": "a calculated one, made by putting other elements into a structure from the Materials Project or the Crystallography Open Database and relaxing it with the learned potential PET-OMat"}, "values": {"filled_shells": {"Cs 5p": {"electrons_per_atom": 6.0, "centre_eV": -8.71, "lower_mark_eV": -9.0, "upper_mark_eV": -8.6}, "Np 6d": {"electrons_per_atom": 2.2, "centre_eV": null, "lower_mark_eV": null, "upper_mark_eV": -0.7}, "Np 5f": {"electrons_per_atom": 4.1, "centre_eV": -0.58, "lower_mark_eV": -1.4, "upper_mark_eV": -0.2}, "Te 5s": {"electrons_per_atom": 1.8, "centre_eV": -10.17, "lower_mark_eV": -11.0, "upper_mark_eV": -8.6}, "Te 5p": {"electrons_per_atom": 4.6, "centre_eV": -1.63, "lower_mark_eV": -3.0, "upper_mark_eV": -0.7}}, "shares_within_0.3_eV_of_the_valence_band_top_percent": {"Np 5f": 56, "Te 5p": 36, "Np 6d": 5, "Te 5s": 1, "the rest": 2}, "shares_within_0.3_eV_of_the_conduction_band_bottom_percent": {"Te 5p": 63, "Np 5f": 20, "Np 6d": 13, "Te 5s": 1, "the rest": 3}, "shares_of_the_highest_filled_state_percent": {"Te 5p": 61, "Np 5f": 27, "Np 6d": 8, "Te 5s": 1, "the rest": 3}, "shares_of_the_lowest_empty_state_percent": {"Te 5p": 62, "Np 5f": 26, "Np 6d": 9, "Te 5s": 1, "the rest": 3}}, "ground_state": {"method": "r²SCAN+rVV10", "program": "our DFT code", "energy_above_hull_meV_per_atom": 129, "magnetic_order": "antiferromagnetic"}, "notes_on_the_results": {"notes": ["Part of Np 6d lies far down, among the s bands, which pull its lower mark down to −9.7 eV, and can pull its centre too, which comes out at −2.58 eV, so neither is given as a value.", "The highest energy at which Cs 5p holds most of the states is −8.51 eV, and the next band begins 4.45 eV above that.", "The remaining notes are on the crystal's structure and ground state.", "The crystal's relaxation moved far from the starting structure.", "The crystal's relaxation began in space group Cmc2_1 with 12 atoms in the primitive cell, and ended within 0.03 Å of the higher symmetry of space group Cmcm.", "Another structure of this formula, one from Alexandria in space group C2/m, lies 53 meV per atom below the crystal.", "In its magnetic order, a distortion strains the crystal by up to 0.6% and shifts atoms by up to 0.04 Å, which is averaged out in the structure that is given.", "In r²SCAN+rVV10, a gap as narrow as this crystal's is often half the real one, or less."]}, "run_times": {"this_property": ["Our DFT code, r²SCAN+rVV10 single point with density of states (24 atoms, 36 k-points, 175-point k-mesh for the density of states, spin-polarised): 10 min on 16 vCPUs (Intel Xeon)."]}}